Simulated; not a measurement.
{"formula": "YZnIn", "space_group": "P-6m2", "property": "electric field gradients and quadrupole couplings", "method": {"name": "r²SCAN", "program": "dft", "known_error": "In our tests on 74 crystals, none a known magnet or with a U, 83 quadrupole couplings lay typically 10% from the measured ones, but small ones can be far off, and in four salts with nearly degenerate d orbitals Fe's Mössbauer splittings were mostly 1.6 to 3 times too large."}, "notes": ["The gradients are for atoms at rest. Vzz is the tensor's principal value of largest size. A coupling is the size of eQVzz/h, for the isotope's tabulated quadrupole moment Q (Stone, IAEA, INDC(NDS)-0833, 2021).", "Spin–orbit coupling is left out, which can move the gradients at and beside In. In our tests it moved some heavy elements' by next to nothing, and Bi's in Bi₂Se₃ by over half.", "The gradients are those of the magnetic state, whose order, uneven filling of the orbitals or slight distortion can give a site a gradient or an asymmetry that the structure's symmetry forbids. Where it makes a site's atoms differ, the largest is given. An NQR line leaves out the hyperfine field of that order, which would split it."], "caution": "Some of these results are doubtful; see the notes after them.", "structure": {"cell": {"a": 4.629, "c": 3.65}, "sites": [["Y", "1a", 0, 0, 0], ["Zn", "1d", "1/3", "2/3", 0.5], ["In", "1f", "2/3", "1/3", 0.5]], "relaxed_in": "r²SCAN", "starting_structure": "a calculated one from the Alexandria database"}, "values": {"sites": {"Y": {"Vzz_1e21_V_per_m2": -3.71, "asymmetry": 0.0}, "Zn": {"Vzz_1e21_V_per_m2": 4.57, "asymmetry": 0.0, "isotope": "67Zn", "quadrupole_coupling_size_MHz": 13.5, "highest_NQR_line_MHz": 4.05}, "In": {"Vzz_1e21_V_per_m2": 11.8, "asymmetry": 0.0, "Vzz_axis": "along c", "isotope": "115In", "quadrupole_coupling_size_MHz": 221, "highest_NQR_line_MHz": 36.9}}}, "ground_state": {"method": "r²SCAN", "program": "dft", "energy_above_hull_meV_per_atom": 56, "magnetic_order": "ferromagnetic", "kind_of_order_is_decided_in_this_method": false}, "notes_on_the_results": {"notes": ["By Löwdin's projections, In's p orbital along the axis of Vzz holds 0.84 electrons, and the two across it 1.05 each on average. These counts move charge from anions to cations, so they compare only between sites with like neighbours, and to about 0.03 electron. In our tests such counts followed large changes of a gradient, but not always those of about 10%.", "At Y and Zn, a coarser mesh of k-points may change the gradient by up to a quarter, or by 0.04 × 10²¹ V/m² where it is small.", "The remaining notes are on the crystal's structure and ground state.", "The crystal lies 56 meV per atom above another structure of this formula, one built by analogy with a form of ErZnGa, in space group P6_3mc.", "The magnetic order is undecided, since the lowest states are too close to rank with confidence. DFT often gives a metal weak moments that the real one lacks, so this one's may not be real."]}, "run_times": {"this_property": ["r²SCAN single point with electric field gradients (3 atoms, 17,856 k-points, spin-polarised): 91 s on 16 vCPUs (Intel Xeon).", "r²SCAN single point with electric field gradients (3 atoms, 6,600 k-points, spin-polarised): 3.4 min on 4 vCPUs (Intel Xeon).", "r²SCAN single point (3 atoms, 4,050 k-points, spin-polarised): 2.1 min on 4 vCPUs (Intel Xeon).", "Together these used 46 vCPU-minutes."]}}